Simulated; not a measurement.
{"fragment": "AlH(CH3)2", "formula": "AlC2H7", "covered_by": "Ti*, 26 in the cell, or 19.0 a nm²", "face": "γ-TiAl(110)", "about": "Part of a network of reactions for the thermal atomic layer deposition of TiAl on itself. The slab was cut from the crystal at rev-vdW-DF2's lattice (a = 2.808, c = 4.064 Å), and is 8.4 Å thick, with its lowest 57% of atoms held and Al outermost. Its indices are those of the usual four-atom cell, whose a is √2 times that one. In rev-vdW-DF2 it had the lowest surface energy, by only 1 to 3%, of 8 endings of 5 low-index faces that aren't polar, each in its smallest cell, at chemical potentials midway between those of the film's equilibria with its two neighbouring solids. In rev-vdW-DF2's tests of this slab with Cl, CO and an adatom, a finer k-mesh than the energies' moved an energy of adsorption by up to 0.02 eV (1.3%), a wider cell (where the site was the same) by 0.02 eV (1.4%), and more held layers by 0.09 eV (6.0%), where the percentages are of those energies' mean size. The film is taken to be this form of the crystal, though it may grow in another, or be amorphous. The clean slab has no moment in rev-vdW-DF2, but r²SCAN+rVV10 has a magnetic state that is 5 meV an atom lower, which isn't used.", "method": "Plane-wave PAW DFT in our DFT code. rev-vdW-DF2 made the structures and vibrations, from starts that learned potentials proposed, and r²SCAN+rVV10, optB88-vdW and RPBE are single points on those structures. optB88-vdW is close kin to rev-vdW-DF2, so their agreement shows little. RPBE has no dispersion, so it binds large fragments too weakly, to the slab and to each other. A star marks what is adsorbed. Energies are electronic, with no zero-point energy unless they say so. PET-MAD ran with D3 dispersion. The slab is Al48Ti36, with its lowest 48 atoms held, in a cell of 1.37 nm² by 27.5 Å, with a dipole correction. Its k-mesh is 2×2 shifted for structures and 3×3 for energies, which are extrapolated from a Gaussian smearing of 0.2 eV. Each energy had a search for lower electronic states. rev-vdW-DF2's also tested for a magnet, and the other methods have spin only where it found one. In a bond or a structure the slab's atoms are marked (s) and the layer's (l), and z is from the slab's highest atom under the layer alone. Atoms count as bonded within 1.22 times the sum of their covalent radii plus 0.1 Å, and hollows of different stacking aren't told apart. The layer serves as the surface. Its atoms stay near their places in the lowest arrangement found in which all touch the slab, and none of the slab's moves by over about 1.8 Å. Each energy is taken against that layer alone. Whatever the equation names is added to the whole layer. Whether such a layer would form, or last at a process's temperature, isn't tested here.", "the_layer_alone_in_rev-vdW-DF2": {"copies_by_their_bonds": {"Ti to 4 Al and 1 Ti": 12, "Ti to 1 Al": 10, "Ti to 2 Al": 4}, "contacts_of_bonding_length_between_copies": {"Ti–Ti": 82}}, "known_errors": ["Against 9 binding energies of H, O and small molecules on Ru, Rh and Ir, derived from measurements, the mean absolute error was 0.33 eV (29% of the mean size) in rev-vdW-DF2, 0.49 (43%) in r²SCAN+rVV10, 0.33 (29%) in optB88-vdW and 0.29 (25%) in RPBE. In rev-vdW-DF2, all of them were too strong. RPBE's error is mostly that of NH₃ and two alkanes, which it binds too weakly or not at all. In rev-vdW-DF2, 7 differences between them of over 0.2 eV (0.61 on average) were 25% off, and 100% had the right sign. So rev-vdW-DF2 missed our pass mark (0.2 eV and 25%, with differences under 50% off and 85% right in sign). Trends between faces are barely tested. No measured case had a halogen, a precursor or a large ligand, or was on Mo or a compound.", "In all 26 whole reactions that were checked against tabulated enthalpies (of metal halides, carbonyls and RuO₄), all four methods put the way from the gaseous precursor to the film too far uphill, by a mean 1.6 to 1.9 eV a molecule (47% to 57% of the mean size). Their spread doesn't show this error, and how it's shared among the steps is unknown.", "That check is of clean faces. Among spectators only two values were checked, water's binding among O on Ru and CO's barrier to burning among O on Rh (with 0.44 of a layer, against the measured 0.5), and the mean absolute error was 0.18 eV (20% of the mean size) in rev-vdW-DF2, 0.33 (37%) in r²SCAN+rVV10, 0.18 (21%) in optB88-vdW and 0.27 (30%) in RPBE. These are too few for a pass.", "A lower arrangement may exist. A fragment that is no step's reactant has seldom had such a start.", "Of 161 random states and tops on covered faces, a search twice as long from another seed found one lower by over 0.1 eV for 29 (18%), by 1.12 eV at most, and only a higher one for 25. It found one for 1 of the 2 that had none.", "In 14 random cases with no spin in the narrower cells, VASP's r²SCAN+rVV10 gave the saddles' heights over their two ends within 0.008 eV of this program's on average (1.0% of their mean size), and 0.04 eV at worst."], "search": "The learned potential PET-MAD relaxed 112 starts, and then 64 changes to the lowest. The starts brought the free molecule down onto the layer, and as that could bond its centre to the surface, 48 more were docked. Another learned potential relaxed the lowest again, with more starts. DFT relaxed 5 of the proposed structures.", "outcome": "No minimum was found in which it and the layer both stay whole. In rev-vdW-DF2 the lowest of the starts that broke gave Al(CH3)2* + H*.", "run_times": ["a search for a fragment's layers with the learned potential PET-MAD (112 atoms): 2,841 s on 16 vCPUs (AMD EPYC).", "anneals by molecular dynamics, and relaxations with a learned potential, and not DFT (110 atoms): 113 s on one shared H100.", "relaxations with a learned potential, and not DFT, 2 runs (110 to 120 atoms): 1 to 27 s each on one shared H100.", "rev-vdW-DF2 relaxation of a slab in our DFT code, 6 runs (110 to 120 atoms): 293 to 1,444 s each on 16 vCPUs (AMD EPYC, Intel Xeon).", "rev-vdW-DF2 single point on a slab in our DFT code, with a search for lower electronic states, 3 runs (110 atoms): 116 to 600 s each on 16 vCPUs (AMD EPYC, Intel Xeon).", "a search for a fragment's poses with the learned potential PET-MAD (120 atoms): 1,617 s on 16 vCPUs (AMD EPYC).", "r²SCAN+rVV10 single point on a slab in our DFT code, with a search for lower electronic states (110 atoms): 227 s on 16 vCPUs (AMD EPYC).", "optB88-vdW single point on a slab in our DFT code, with a search for lower electronic states (110 atoms): 69 s on 16 vCPUs (AMD EPYC).", "RPBE single point on a slab in our DFT code, with a search for lower electronic states (110 atoms): 75 s on 16 vCPUs (AMD EPYC)."]}